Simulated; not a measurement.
{"formula": "SiC", "space_group": "P6_3mc", "property": "surface energy and band edges", "of": {"face": "(1 1 -2 0)", "termination": "SiC, with SiC at 1.54 Å beneath it as cut"}, "method": {"name": "r²SCAN on a slab, with HSE06 for the band edges that are marked so", "program": "our DFT code", "known_error": "In our tests on ten faces, ionisation energies were on average 0.4 eV off in HSE06 and 0.8 in r²SCAN, and up to 1.1 and 1.7 too low (MgO), and seven faces' affinities 0.3 and 0.4 eV off on average, and up to 0.9 and 1.2; the surface energy is untested."}, "notes": ["The band edges are the crystal's own, and leave out the face's states in the gap.", "The cut breaks 14.9 Si–C (1.88 Å) bonds per nm², for the two new faces together.", "The slab is bare and stoichiometric. A learned potential (PET-OMat) chose its cut and starting positions, from which r²SCAN relaxed it, with its middle held. A reconstruction may have been missed.", "The remaining notes are on the crystal's structure and ground state.", "The gap in r²SCAN is typically 20 to 30% too narrow, by our tests."], "caution": "The crystal's structure or ground state is in some doubt; see the notes after the results.", "values": {"surface_energy_J_per_m2": 2.85, "ionisation_energy_eV": 5.88, "electron_affinity_eV": 3.23, "ionisation_energy_hse06_eV": 6.22, "electron_affinity_hse06_eV": 3.06, "gap_at_face_eV": 1.98, "empty_surface_states_below_conduction_bottom_eV": 0.67, "tensile_surface_stress_averaged_over_directions_N_per_m": -1.6, "outer_atoms_move_out_from_slab_middle_A": {"Si": -0.21, "C": -0.04}}, "measured": ["Measured on SiC (6H, P63mc): electron affinity 3.45 eV.", "Measured on SiC (6H, P63mc): electron affinity 3.7 eV (300 K).", "Measured on SiC (phase not stated): ionisation energy 6.46 eV (p-type; sum of electron affinity and band gap).", "Measured on SiC (cubic, F-43m): ionisation energy 7 eV (photoemission threshold).", "Measured on SiC (hexagonal, P63mc): mean surface energy 3 J/m².", "Measured on SiC (phase not stated): mean surface energy 2.8 J/m² (ceramic)."], "structure": {"cell": {"a": 3.075, "c": 5.048}, "sites": [["Si", "2b", "1/3", "2/3", 0], ["C", "2b", "1/3", "2/3", 0.3758]], "relaxed_in": "r²SCAN", "starting_structure": "a measured one from the Crystallography Open Database", "slab": {"atoms": 44, "thickness_A": 16.9, "surface_cell": {"a": 5.05, "b": 5.33, "gamma": 90.0}}}, "ground_state": {"method": "r²SCAN", "program": "our DFT code", "energy_above_hull_meV_per_atom": 0, "magnetic_order": "none"}, "notes_on_the_results": {"notes": ["The remaining notes are on the crystal's structure and ground state.", "Another structure of this formula is level with the crystal within the error of its estimate. The estimate rests on a stored DFT result in VASP's r²SCAN, shifted by a fit to the scale of our DFT code's r²SCAN. Only the shift depends on a structure that a learned potential relaxed."]}, "run_times": {"this_property": ["The learned potential PET-OMat, first guess at the structure, which DFT may not use (4 atoms): 9 s on 4 vCPUs (Intel Xeon).", "The learned potential PET-OMat, screening and relaxations of candidate slabs, 4 runs (at most 128 atoms): from 35 s (1 face) to 4.1 min (12 faces) on 16 vCPUs (AMD EPYC), summing to 6.3 min.", "Our DFT code, r²SCAN relaxation in a fixed cell (24 atoms, 24 k-points, cell with vacuum, 5 steps): 17 s on 4 vCPUs (AMD EPYC 9R45).", "Our DFT code, r²SCAN relaxation in a fixed cell, 6 runs (cell with vacuum): from 11 s (28 atoms, 16 k-points, 5 steps) to 43 s (40 atoms, 84 k-points, 5 steps) on 16 vCPUs (AMD EPYC), summing to 2.1 min.", "Our DFT code, r²SCAN single point, 14 runs: from 4 s (4 atoms, 245 k-points) to 43 s (4 atoms, 5,040 k-points) on 4 vCPUs, summing to 3.8 min.", "Our DFT code, r²SCAN single point, 5 runs (cell with vacuum): from 9 s (28 atoms, 28 k-points) to 85 s (40 atoms, 180 k-points) on 16 vCPUs (AMD EPYC), summing to 3.8 min.", "Our DFT code, r²SCAN single point with band energies, 2 runs (cell with vacuum): 16 s (32 atoms, 28 k-points, bands at 37 k-points) and 25 s (44 atoms, 16 k-points, bands at 28 k-points) on 16 vCPUs (AMD EPYC).", "Our DFT code, r²SCAN single point with band energies, 2 runs (4 atoms, bands at 1 k-point): 4 s (320 k-points) and 4 s (196 k-points) on 4 vCPUs (Intel Xeon).", "Our DFT code, HSE06 single point with band energies (4 atoms, 320 k-points, bands at 1 k-point): 10 s on 16 vCPUs (Intel Xeon).", "Our DFT code, HSE06 single point, 3 runs (cell with vacuum): from 30 s (24 atoms, 12 k-points) to 5.3 min (28 atoms, 28 k-points) on 16 vCPUs (AMD EPYC), summing to 6.8 min.", "Together these used 5.6 vCPU-hours.", "These runs were for 4 cuts of its faces together."]}}